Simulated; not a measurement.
{"formula": "Ta6O", "space_group": "C2/m", "property": "plasma frequency and Fermi velocity", "method": {"name": "r²SCAN", "program": "The DFT code and BoltzTraP2 26.3.1", "known_error": "In our tests on 28 metals, its plasma frequencies missed the measured ones by 13% in the median and were mostly too high, most of all in the magnets Fe and FeSn, at 1.7 and 2.6 times the measured."}, "notes": ["BoltzTraP2 interpolated the bands from 1408 irreducible k-points. The sums over the Fermi surface are at 300 K, without spin–orbit coupling. The plasma frequency is Drude's, unscreened. All electrons are taken to have one mean free path λ, which isn't calculated. Correlations that make electrons heavier are left out."], "structure": {"cell": {"a": 4.874, "b": 9.649, "c": 4.868, "beta": 95.71}, "sites": [["Ta", "4i", 0.2868, 0, 0.7178], ["Ta", "8j", 0.24, 0.1671, 0.2447], ["O", "2a", 0, 0, 0]], "relaxed_in": "r²SCAN", "starting_structure": "a calculated one from the Materials Project"}, "values": {"plasma_frequency_eV": 4.14, "rms_fermi_velocity_1e5_m_per_s": 4.53, "resistivity_times_mean_free_path_1e-16_ohm_m2": 14.1, "lowest_plasma_frequency_eV": 3.1, "highest_plasma_frequency_eV": 4.91, "resistivity_times_mean_free_path_along_best_axis_1e-16_ohm_m2": 10.1, "resistivity_times_mean_free_path_along_worst_axis_1e-16_ohm_m2": 23.5}, "ground_state": {"method": "r²SCAN", "program": "dft", "energy_above_hull_meV_per_atom": 9, "magnetic_order": "none"}, "notes_on_the_results": {"notes": ["The plasma frequency is 4.91 eV at 3° from [101], 4.20 along b and 3.10 at 3° from [10−1], with a root mean square of 4.14. On their own k-mesh, these sums have 0.52 states per eV and atom at the Fermi level.", "The resistivity times λ is 10.1 × 10⁻¹⁶ Ω m² at 3° from [101], 14.1 along b and 23.5 at 3° from [10−1], with a harmonic mean of 14.1."]}, "run_times": {"this_property": ["r²SCAN single point with band energies, 5 runs (7 atoms, 384 k-points): from 7 s (bands at 215 k-points) to 17 s (bands at 1,408 k-points) on 16 vCPUs (AMD EPYC), summing to 56 s.", "BoltzTraP2, band interpolation and Boltzmann transport, 3 runs (7 atoms): from 4 s (4 bands, 215 irreducible k-points) to 12 s (5 bands, 1,408 irreducible k-points) on 4 vCPUs (AMD EPYC), summing to 21 s.", "Together these used 16 vCPU-minutes."]}}